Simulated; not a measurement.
{"formula": "La4MgIr", "space_group": "F-43m", "property": "electric field gradients and quadrupole couplings", "method": {"name": "r²SCAN", "program": "dft", "known_error": "These runs use's own PAW data, which differ from the ground state's."}, "notes": ["The gradients are for atoms at rest. Vzz is the tensor's principal value of largest size. A coupling is the size of eQVzz/h, for the isotope's tabulated quadrupole moment Q (Stone, IAEA, INDC(NDS)-0833, 2021). A site's number counts its element's sites in the structure's order.", "Spin–orbit coupling is left out, which can move the gradients at and beside Ir. In our tests it moved some heavy elements' by next to nothing, and Bi's in Bi₂Se₃ by over half.", "At La1, La2, La3 and Mg, a coarser mesh of k-points may change the gradient by up to a quarter, or by 0.04 × 10²¹ V/m² where it is small."], "caution": "Some of these results are doubtful; see the notes after them.", "values": {"sites": {"La1": {"Vzz_1e21_V_per_m2": -7.05, "asymmetry": 0.0, "isotope": "139La", "quadrupole_coupling_size_MHz": 35.1, "highest_NQR_line_MHz": 7.53}, "La2": {"Vzz_1e21_V_per_m2": -1.67, "asymmetry": 0.87, "isotope": "139La", "quadrupole_coupling_size_MHz": 8.33, "highest_NQR_line_MHz": 1.64}, "La3": {"Vzz_1e21_V_per_m2": -7.59, "asymmetry": 0.74, "isotope": "139La", "quadrupole_coupling_size_MHz": 37.8, "highest_NQR_line_MHz": 7.64}, "Mg": {"Vzz_1e21_V_per_m2": 0.02}, "Ir": {"Vzz_1e21_V_per_m2": 27.9, "asymmetry": 0.0, "Vzz_axis": "along ⟨111⟩", "isotope": "191Ir", "quadrupole_coupling_size_MHz": 551, "highest_NQR_line_MHz": 276}}}, "structure": {"cell": {"a": 14.417}, "sites": [["La", "16e", 0.0949, 0.0949, 0.0949], ["La", "24f", 0.3098, 0, 0], ["La", "24g", 0.5615, 0.25, 0.25], ["Mg", "16e", 0.3278, 0.3278, 0.3278], ["Ir", "16e", 0.891, 0.891, 0.891]], "relaxed_in": "r²SCAN", "starting_structure": "a calculated one from the Materials Project"}, "ground_state": {"method": "r²SCAN", "program": "dft", "energy_above_hull_meV_per_atom": 0, "magnetic_order": "none"}, "notes_on_the_results": {"notes": ["Among the atoms of Ir, Vzz lies along 4 different directions.", "By Löwdin's projections in the DFT code, Ir's d orbitals hold 8.06 electrons, and dxy + dx²−y² − (dxz + dyz)/2 − dz² is −0.01, with z along the axis of Vzz. These counts move charge from anions to cations, so they compare only between sites with like neighbours, and to about 0.03 electron. A positive imbalance makes Vzz more positive, but uneven p orbitals, which aren't counted, often outweigh it.", "The gradient at Ir is less sure than the known error says.", "At Mg the asymmetry comes out as 0.00, and 25Mg's coupling and highest NQR line as 0.077 and 0.023 MHz. Only Vzz is given as a value, and it shows only that the gradient is near zero, since in a metal so small a one may be mostly the k-mesh's noise.", "Where the asymmetry is near 1, Vzz's sign and axis say little."]}, "run_times": {"this_property": ["r²SCAN single point with electric field gradients (24 atoms, 7×7×7 k-mesh): 4.1 min on 4 vCPUs (Intel Xeon).", "r²SCAN single point with electric field gradients on a coarser k-mesh as a check (24 atoms, 5×5×5 k-mesh): 2.1 min on 4 vCPUs (Intel Xeon).", "r²SCAN single point (24 atoms, 5×5×5 k-mesh): 18 s on 16 vCPUs (AMD EPYC).", "Together these used 30 vCPU-minutes."]}}